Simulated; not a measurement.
{"formula": "GeAsSe", "space_group": "Pnna", "property": "a dopant's or impurity's charge states, levels and formation energy", "of": {"defect": "interstitial Ru"}, "series": ["Guests between the atoms in GeAsSe (Pnna)", "Ru between the atoms in different crystals"], "results": {"r²SCAN+rVV10": {"method": {"name": "r²SCAN+rVV10 supercell at one k-point, searched from several starting structures in PBEsol, corrected for its size, and set against HSE06's band edges, with the energies of the states that are stable or nearly so from a larger supercell of 96 atoms", "program": "VASP 6.6.1 for the supercells and the alignment of the band edges, and our DFT code for the host's permittivities, gap in HSE06 and competing phases, with our own scripts for the search, the relaxations and the size correction", "known_error": "As it's run here, against 10 measured levels of interstitials (all in Si or Ge), this method was 0.08 eV off on average, or 7% of the gap (18% at worst), where guessing mid-gap is 27% off. Any that it didn't find in the gap (2) count as at its edge. That passed our mark. As it's run here, against 33 measured levels of 4d and 5d metals on a site (21 in Si or Ge), this method was 0.18 eV off on average, or 14% of the gap (35% at worst), and mostly too high, where guessing mid-gap is 26% off. Any that it didn't find in the gap (5) count as at its edge. That passed our mark. The tests of the method as it's run here weren't blind: the calculation, and our rules for which values count, were refined after results on those cases had been seen, though nothing was fitted to them. Formation energies were checked only for 8 interstitial 3d metals in Si, and were 0.43 eV (16%) from measured ones on average, and mostly too low.", "formation_energies": "They are VASP's, all raised by 0.01 eV, which is our DFT code's difference from it on single points at a charge of 0, each with its own elements. That is because VASP's PAW files here are lighter."}, "values": {"host_band_gap_in_HSE06_eV": 2.27, "stable_charges": null, "transition_levels": [{"charges": "+2/+1", "above_valence_band_eV": 0.59, "below_conduction_band_eV": 1.68}, {"charges": "+1/0", "above_valence_band_eV": 0.87, "below_conduction_band_eV": 1.4}, {"charges": "0/-1", "above_valence_band_eV": 1.54, "below_conduction_band_eV": 0.73}, {"charges": "-1/-2", "above_valence_band_eV": 2.04, "below_conduction_band_eV": 0.23}, {"charges": "-2/-3", "above_valence_band_eV": null, "below_conduction_band_eV": null}], "formation_energy_with_fermi_level_at_valence_band_top_eV": {"+3": 1.67, "+2": 1.54, "+1": 2.12, "0": 2.99, "-1": 4.54, "-2": 6.58, "-3": null}, "formation_energy_with_fermi_level_in_mid_gap_eV": 2.99, "growth_for_these_energies": {"favours_the_defect": "most", "chemical_potentials_from_elements_at_0_K_eV": {"Ru": -1.15}, "in_equilibrium_with": ["solid GeSe from Alexandria", "solid RuAs₂ from the Materials Project"]}, "unpaired_electrons": {"+2": 0, "+1": 1, "0": 0, "-1": 1, "-2": 0, "-3": 1}}, "bader_charges": {"method": "Bader's partition of r²SCAN+rVV10's density in our DFT code, on VASP's structures and spins, in units of e. They are usually much smaller than formal charges.", "by_the_cell's_charge": {"+2": {"guest": 0.03, "nearest_neighbours": [{"element": "Ge", "count": 2, "mean_charge": 0.72, "in_the_perfect_crystal": 0.71}, {"element": "As", "count": 1, "mean_charge": 0.14, "in_the_perfect_crystal": -0.15}, {"element": "Se", "count": 1, "mean_charge": -0.51, "in_the_perfect_crystal": -0.56}]}, "+1": {"guest": -0.02, "nearest_neighbours": [{"element": "Ge", "count": 2, "mean_charge": 0.73, "in_the_perfect_crystal": 0.71}, {"element": "As", "count": 1, "mean_charge": 0.08, "in_the_perfect_crystal": -0.15}, {"element": "Se", "count": 1, "mean_charge": -0.53, "in_the_perfect_crystal": -0.56}]}, "0": {"guest": -0.07, "nearest_neighbours": [{"element": "Ge", "count": 2, "mean_charge": 0.72, "in_the_perfect_crystal": 0.71}, {"element": "As", "count": 1, "mean_charge": 0.03, "in_the_perfect_crystal": -0.15}, {"element": "Se", "count": 1, "mean_charge": -0.55, "in_the_perfect_crystal": -0.56}]}, "−1": {"guest": -0.12, "nearest_neighbours": [{"element": "Ge", "count": 2, "mean_charge": 0.71, "in_the_perfect_crystal": 0.71}, {"element": "As", "count": 1, "mean_charge": -0.1, "in_the_perfect_crystal": -0.15}, {"element": "Se", "count": 1, "mean_charge": -0.56, "in_the_perfect_crystal": -0.56}]}, "−2": {"guest": -0.11, "nearest_neighbours": [{"element": "Ge", "count": 2, "mean_charge": 0.66, "in_the_perfect_crystal": 0.71}, {"element": "As", "count": 2, "mean_charge": -0.17, "in_the_perfect_crystal": -0.15}, {"element": "Se", "count": 1, "mean_charge": -0.56, "in_the_perfect_crystal": -0.56}]}, "−3": {"guest": -0.13, "nearest_neighbours": [{"element": "Ge", "count": 2, "mean_charge": 0.67, "in_the_perfect_crystal": 0.71}, {"element": "As", "count": 1, "mean_charge": -0.18, "in_the_perfect_crystal": -0.15}, {"element": "Se", "count": 2, "mean_charge": -0.58, "in_the_perfect_crystal": -0.56}]}}}, "second_code": {"method": "Our DFT code repeated the stable states in r²SCAN+rVV10 as single points on VASP's structures and spins, with its own PAW files and its own energies of the elements. It then searched each for a lower electronic state, with the spin free and the atoms held. The structures, the band edges, any change in a larger supercell and any hydrogen-like estimate are taken from the first calculation, so those aren't checked.", "levels_above_valence_band": {"(+2/+1)": {"VASP_eV": 0.59, "dft_eV": 0.58, "difference_as_percent_of_the_gap": -0.2}, "(+1/0)": {"VASP_eV": 0.87, "dft_eV": 0.87, "difference_as_percent_of_the_gap": 0.0}, "(0/−1)": {"VASP_eV": 1.54, "dft_eV": 1.54, "difference_as_percent_of_the_gap": 0.0}, "(−1/−2)": {"VASP_eV": 2.04, "dft_eV": 2.05, "difference_as_percent_of_the_gap": 0.5}}, "formation_energy_from_the_elements_in_mid_gap": {"VASP_eV": 1.83, "dft_eV": 1.84, "difference_as_percent": 0.8}, "search_by_charge": {"+2": "It found no state more than 0.05 eV lower.", "+1": "It found no state more than 0.05 eV lower.", "0": "It found no state more than 0.05 eV lower.", "−1": "It found no state more than 0.05 eV lower.", "−2": "It found no state more than 0.05 eV lower.", "−3": "It found no state more than 0.05 eV lower."}}, "g0w0": {"method": "Our DFT code ran G₀W₀ from r²SCAN, without spin–orbit coupling, on the host's own cell, with a k-mesh of 3×2×2, and on the defect's closed shells, with the supercell's 48 sites and one k-point. A closed shell's quasiparticle gives the level with the atoms held, and our own code corrects that for the cell's size, taking its charge as a point. VASP's energy of the relaxation that follows is added where an electron leaves, and subtracted where one arrives. A level that takes several electrons at once is the mean of its steps. These levels weren't converged in the cell's size or checked against measurements, and a d or f level can depend strongly on the functional from which G₀W₀ starts.", "host's_gap_eV": 2.42, "levels": {"(+2/+1)": {"r²SCAN+rVV10's_level_as_percent_of_HSE06's_gap": 26, "G₀W₀'s_level_above_its_valence_band_eV": 0.63, "as_percent_of_its_gap": 26, "steps": [{"from_charge": 2, "to_charge": 1, "G₀W₀'s_level_with_the_atoms_held_eV": 1.12, "r²SCAN+rVV10's_relaxation_energy_eV": 0.26, "change_in_a_larger_supercell_eV": -0.24}]}, "(+1/0)": {"r²SCAN+rVV10's_level_as_percent_of_HSE06's_gap": 38, "G₀W₀'s_level_above_its_valence_band_eV": 0.93, "as_percent_of_its_gap": 38, "steps": [{"from_charge": 0, "to_charge": 1, "G₀W₀'s_level_with_the_atoms_held_eV": 0.75, "r²SCAN+rVV10's_relaxation_energy_eV": 0.18}]}, "(0/−1)": {"r²SCAN+rVV10's_level_as_percent_of_HSE06's_gap": 68, "G₀W₀'s_level_above_its_valence_band_eV": 1.78, "as_percent_of_its_gap": 73, "steps": [{"from_charge": 0, "to_charge": -1, "G₀W₀'s_level_with_the_atoms_held_eV": 2.04, "r²SCAN+rVV10's_relaxation_energy_eV": 0.27, "change_in_a_larger_supercell_eV": 0.01}]}}}}, "HSE06": {"method": {"name": "HSE06 supercell at one k-point, with the atoms relaxed from where r²SCAN+rVV10 left them after a search in PBEsol, and corrected for its size, with r²SCAN+rVV10's changes of energy in a larger supercell of 96 atoms", "program": "Our DFT code, after the semilocal runs in VASP 6.6.1, with our own scripts for the search, the relaxations and the size correction", "known_error": "As it's run here, against 9 measured levels of interstitials (all in Si or Ge), this method was 0.13 eV off on average, or 12% of the gap (28% at worst), where guessing mid-gap is 26% off. Any that it didn't find in the gap (2) count as at its edge. That missed our pass mark, since it lacked over a fifth of the levels. It gave no value for 1 more. As it's run here, against 33 measured levels of 4d and 5d metals on a site (21 in Si or Ge), this method was 0.12 eV off on average, or 10% of the gap (32% at worst), and mostly too high, where guessing mid-gap is 26% off. Any that it didn't find in the gap (6) count as at its edge. That passed our mark. The tests of the method as it's run here weren't blind: the calculation, and our rules for which values count, were refined after results on those cases had been seen, though nothing was fitted to them."}, "values": {"host_band_gap_eV": 2.29, "stable_charges": [2, 1, 0, -1, -2], "further_charges_may_be_stable": true, "transition_levels": [{"charges": "+2/+1", "above_valence_band_eV": 0.68, "below_conduction_band_eV": 1.61}, {"charges": "+1/0", "above_valence_band_eV": 0.89, "below_conduction_band_eV": 1.4}, {"charges": "0/-1", "above_valence_band_eV": 1.65, "below_conduction_band_eV": 0.64}, {"charges": "-1/-2", "above_valence_band_eV": 1.99, "below_conduction_band_eV": 0.3}], "capture_of_a_carrier": {"charge_before": 1, "captures": "electron", "zero_phonon_line_eV": 1.4, "relaxation_energy_eV": 0.35, "mean_phonon_energy_meV": 15, "huang_rhys_factor": null, "classical_barrier_to_nonradiative_capture_eV": 0.79, "emission_peak_if_radiative_eV": 1.05, "emission_width_at_300_K_eV": 0.32}}}, "DD-RSH-CAM": {"method": {"name": "DD-RSH-CAM supercell at one k-point, with the atoms relaxed from where r²SCAN+rVV10 left them after a search in PBEsol, and corrected for its size, with r²SCAN+rVV10's changes of energy in a larger supercell of 96 atoms", "program": "Our DFT code, after the semilocal runs in VASP 6.6.1, with our own scripts for the search, the relaxations and the size correction", "known_error": "As it's run here, against 9 measured levels of interstitials (all in Si or Ge), this method was 0.23 eV off on average, or 20% of the gap (54% at worst), and mostly too high, where guessing mid-gap is 26% off. Any that it didn't find in the gap (2) count as at its edge. That missed our pass mark, since it lacked over a fifth of the levels. It gave no value for 1 more. As it's run here, against 31 measured levels of 4d and 5d metals on a site (21 in Si or Ge), this method was 0.17 eV off on average, or 13% of the gap (32% at worst), and mostly too high, where guessing mid-gap is 25% off. Any that it didn't find in the gap (6) count as at its edge. That passed our mark. It gave no value for 2 more. The tests of the method as it's run here weren't blind: the calculation, and our rules for which values count, were refined after results on those cases had been seen, though nothing was fitted to them."}, "values": {"host_band_gap_eV": 2.46, "stable_charges": null, "transition_levels": [{"charges": "+2/+1", "above_valence_band_eV": 0.69, "below_conduction_band_eV": 1.77}, {"charges": "+1/0", "above_valence_band_eV": 1.0, "below_conduction_band_eV": 1.46}, {"charges": "0/-1", "above_valence_band_eV": 1.71, "below_conduction_band_eV": 0.75}, {"charges": "-1/-2", "above_valence_band_eV": 2.12, "below_conduction_band_eV": 0.34}, {"charges": "-2/-3", "above_valence_band_eV": null, "below_conduction_band_eV": null}], "capture_of_a_carrier": {"charge_before": 1, "captures": "electron", "zero_phonon_line_eV": 1.46, "relaxation_energy_eV": 0.4, "mean_phonon_energy_meV": null, "huang_rhys_factor": null, "classical_barrier_to_nonradiative_capture_eV": null, "emission_peak_if_radiative_eV": 1.06, "emission_width_at_300_K_eV": null}}}}, "formation_energy_from_the_elements_in_mid_gap": {"about": "The guest comes from its element at 0 K, and any atom that it replaces returns to its own, so no compound limits their chemical potentials. The Fermi level is in the middle of HSE06's gap, and each method has its own lowest charge there. The elements have r²SCAN's structures and magnetic orders in each method, but for weak moments and moves worth under 0.05 eV, and any change that r²SCAN found in a larger supercell is added in each. Unless it's noted otherwise, the r²SCAN and rev-vdW-DF2 values are VASP's, shifted by our DFT code's difference from it on single points in r²SCAN. The HSE06 value comes from the same code and supercells as its levels, with no dispersion forces. The rev-vdW-DF2 value comes from single points in VASP on r²SCAN's structures and spins, at each charge within 0.5 eV of the lowest in r²SCAN. HSE06's and rev-vdW-DF2's formation energies haven't been checked against measurements. HSE06's value rests on elemental Ru, and a hybrid is poorly suited to a metal with partly filled d bands.", "r²SCAN+rVV10": {"program": "VASP, shifted towards our DFT code", "charge": 0, "energy_eV": 1.84}, "HSE06": {"program": "our DFT code", "charge": 0, "energy_eV": 1.6, "by_charge_with_fermi_level_at_valence_band_top_eV": {"+2": 0.03, "+1": 0.71, "0": 1.6, "−1": 3.26, "−2": 5.25}}, "rev-vdW-DF2": {"program": "VASP, shifted towards our DFT code", "charge": 0, "energy_eV": 1.69}, "agreement": {"on_the_sign": "they agree", "spread_eV": 0.24, "spread_as_percent_of_the_mean_size": 14}}, "explaining_quantities": {"about": "These are for the first supercell, and the charges that came out stable, except those whose energy is only an estimate. Each functional relaxes from the last one's structure, and stops once it's predicted to gain under 8 meV more (16 in r²SCAN, after its first step), so distances may be a few hundredths of an Å off its own minimum, or still the last one's. One k-point can split bonds that should be equal, by as much as 6% for a soft centre in a narrow gap, and so a splitting of that size doesn't show a real distortion. A guest's move off its site may be false too. Orbitals are Kohn–Sham ones at the supercell's one k-point, which misses the band edges, and count from that functional's own valence-band top with no correction for the cell's charge, so they aren't transition levels. The nearest atoms needn't all be bonded.", "host_band_edges_on_r²SCAN+rVV10's_structure_with_the_mean_potentials_aligned": {"r²SCAN+rVV10": {"valence_band_top_eV": 0.0, "conduction_band_bottom_eV": 1.8}, "HSE06": {"valence_band_top_eV": -0.23, "conduction_band_bottom_eV": 2.04}}, "host_static_permittivity_in_r²SCAN_principal_values": [7.4, 12.0, 12.9], "r²SCAN+rVV10": {"moments_and_shares": "within VASP's atomic spheres", "by_charge": {"+2": {"is_settled": false, "nearest_atoms_Å": {"As": [2.27], "Ge": [2.43, 2.46], "Se": [2.54, 2.79]}, "largest_move_of_a_host_atom_Å": 1.52, "the_cell's_moment_μB": 0, "highest_filled_orbital": {"eV": 0.27, "percent_on_the_guest": 5}, "lowest_empty_orbital": {"eV": 1.1, "percent_on_the_guest": 23}}, "+1": {"is_settled": false, "nearest_atoms_Å": {"As": [2.27], "Ge": [2.4, 2.41], "Se": [2.53]}, "largest_move_of_a_host_atom_Å": 1.47, "the_cell's_moment_μB": 1, "moment_on_the_guest_μB": 0.26, "highest_filled_orbital": {"eV": 0.62, "percent_on_the_guest": 24}, "lowest_empty_orbital": {"eV": 1.02, "percent_on_the_guest": 28}}, "0": {"is_settled": false, "nearest_atoms_Å": {"As": [2.28], "Ge": [2.34, 2.4], "Se": [2.55, 2.81]}, "largest_move_of_a_host_atom_Å": 1.49, "the_cell's_moment_μB": 0, "highest_filled_orbital": {"eV": 0.59, "percent_on_the_guest": 34}, "lowest_empty_orbital": {"eV": 1.48, "percent_on_the_guest": 24}}, "-1": {"is_settled": false, "nearest_atoms_Å": {"As": [2.29], "Ge": [2.33, 2.36], "Se": [2.55]}, "largest_move_of_a_host_atom_Å": 1.43, "the_cell's_moment_μB": 1, "moment_on_the_guest_μB": 0.28, "highest_filled_orbital": {"eV": 1.08, "percent_on_the_guest": 29}, "lowest_empty_orbital": {"eV": 1.51, "percent_on_the_guest": 28}}, "-2": {"is_settled": false, "nearest_atoms_Å": {"Ge": [2.32, 2.39], "As": [2.39, 2.51], "Se": [2.6]}, "largest_move_of_a_host_atom_Å": 2.39, "the_cell's_moment_μB": 0, "highest_filled_orbital": {"eV": 0.71, "percent_on_the_guest": 23}, "lowest_empty_orbital": {"eV": 1.86, "percent_on_the_guest": 10}}, "-3": {"is_settled": false, "nearest_atoms_Å": {"Ge": [2.31, 2.36], "As": [2.34], "Se": [2.54, 2.73]}, "largest_move_of_a_host_atom_Å": 1.54, "the_cell's_moment_μB": 1, "moment_on_the_guest_μB": 0.07, "highest_filled_orbital": {"eV": 1.13, "percent_on_the_guest": 10}, "lowest_empty_orbital": {"eV": 1.49, "percent_on_the_guest": 11}}}}, "HSE06": {"moments_and_shares": "Hirshfeld's and Voronoi's, in our DFT code", "by_charge": {"+2": {"nearest_atoms_Å": {"As": [2.25], "Ge": [2.42, 2.45], "Se": [2.53, 2.77]}, "largest_move_of_a_host_atom_Å": 1.52, "the_cell's_moment_μB": 0, "highest_filled_orbital": {"eV": 0.28, "percent_on_the_guest": 2}, "lowest_empty_orbital": {"eV": 1.59, "percent_on_the_guest": 13}}, "+1": {"nearest_atoms_Å": {"As": [2.26], "Ge": [2.4, 2.4], "Se": [2.52]}, "largest_move_of_a_host_atom_Å": 1.49, "the_cell's_moment_μB": 1, "moment_on_the_guest_μB": 0.29, "highest_filled_orbital": {"eV": 0.7, "percent_on_the_guest": 13}, "lowest_empty_orbital": {"eV": 1.5, "percent_on_the_guest": 18}}, "0": {"nearest_atoms_Å": {"As": [2.27], "Ge": [2.34, 2.4], "Se": [2.54, 2.8]}, "largest_move_of_a_host_atom_Å": 1.49, "the_cell's_moment_μB": 0, "highest_filled_orbital": {"eV": 0.62, "percent_on_the_guest": 18}, "lowest_empty_orbital": {"eV": 1.97, "percent_on_the_guest": 14}}, "-1": {"nearest_atoms_Å": {"As": [2.26], "Ge": [2.33, 2.35], "Se": [2.53]}, "largest_move_of_a_host_atom_Å": 1.41, "the_cell's_moment_μB": 1, "moment_on_the_guest_μB": 0.32, "highest_filled_orbital": {"eV": 1.17, "percent_on_the_guest": 17}, "lowest_empty_orbital": {"eV": 2.01, "percent_on_the_guest": 17}}, "-2": {"nearest_atoms_Å": {"Ge": [2.32, 2.39], "As": [2.38, 2.5], "Se": [2.57]}, "largest_move_of_a_host_atom_Å": 2.4, "the_cell's_moment_μB": 0, "highest_filled_orbital": {"eV": 0.75, "percent_on_the_guest": 10}, "lowest_empty_orbital": {"eV": 2.34, "percent_on_the_guest": 6}}}}, "DD-RSH-CAM": {"moments_and_shares": "Hirshfeld's and Voronoi's, in our DFT code", "by_charge": {"+2": {"is_settled": false, "nearest_atoms_Å": {"As": [2.26], "Ge": [2.42, 2.44], "Se": [2.52, 2.77]}, "largest_move_of_a_host_atom_Å": 1.53, "the_cell's_moment_μB": 0, "highest_filled_orbital": {"eV": 0.28, "percent_on_the_guest": 2}, "lowest_empty_orbital": {"eV": 1.76, "percent_on_the_guest": 11}}, "+1": {"is_settled": false, "nearest_atoms_Å": {"As": [2.28], "Ge": [2.4, 2.4], "Se": [2.52]}, "largest_move_of_a_host_atom_Å": 1.46, "the_cell's_moment_μB": 1, "moment_on_the_guest_μB": 0.47, "highest_filled_orbital": {"eV": 0.59, "percent_on_the_guest": 12}, "lowest_empty_orbital": {"eV": 1.83, "percent_on_the_guest": 20}}, "0": {"is_settled": false, "nearest_atoms_Å": {"As": [2.27], "Ge": [2.33, 2.4], "Se": [2.53, 2.8]}, "largest_move_of_a_host_atom_Å": 1.5, "the_cell's_moment_μB": 0, "highest_filled_orbital": {"eV": 0.58, "percent_on_the_guest": 15}, "lowest_empty_orbital": {"eV": 2.16, "percent_on_the_guest": 11}}, "-1": {"is_settled": false, "nearest_atoms_Å": {"As": [2.26], "Ge": [2.33, 2.35], "Se": [2.53]}, "largest_move_of_a_host_atom_Å": 1.39, "the_cell's_moment_μB": 1, "moment_on_the_guest_μB": 0.38, "highest_filled_orbital": {"eV": 1.1, "percent_on_the_guest": 14}, "lowest_empty_orbital": {"eV": 2.2, "percent_on_the_guest": 15}}, "-2": {"is_settled": false, "nearest_atoms_Å": {"Ge": [2.31, 2.39], "As": [2.39, 2.5], "Se": [2.57]}, "largest_move_of_a_host_atom_Å": 2.4, "the_cell's_moment_μB": 0, "highest_filled_orbital": {"eV": 0.73, "percent_on_the_guest": 8}, "lowest_empty_orbital": {"eV": 2.52, "percent_on_the_guest": 5}}, "-3": {"is_settled": false, "nearest_atoms_Å": {"Ge": [2.31, 2.35], "As": [2.32], "Se": [2.51, 2.71]}, "largest_move_of_a_host_atom_Å": 1.54, "the_cell's_moment_μB": 1, "moment_on_the_guest_μB": 0.08, "highest_filled_orbital": {"eV": 1.24, "percent_on_the_guest": 5}, "lowest_empty_orbital": {"eV": 2.09, "percent_on_the_guest": 7}}}}}, "structure": {"host": {"relaxed_in": "r²SCAN+rVV10", "relaxed_by": "our DFT code", "cell": {"a": 5.086, "b": 10.189, "c": 11.909}, "sites": [["Ge", "4c", 0.25, 0, 0.2344], ["Ge", "4d", 0.7054, 0.25, 0.25], ["As", "8e", 0.0785, 0.5855, 0.8689], ["Se", "8e", 0.0714, 0.6565, 0.3899]], "starting_structure": "a measured one from the Crystallography Open Database"}, "defect_in_r²SCAN+rVV10": {"supercell_vectors_Å": [[10.172, 0.0, 0.0], [0.0, 10.189, 0.0], [0.0, 0.0, 11.909]], "the_16_nearest_atoms_from_the_guest_by_charge_Å": {"+2, not settled": [["As", -1.49, 1.63, 0.53], ["Ge", -1.6, -0.92, -1.58], ["Ge", 0.81, 1.43, -1.83], ["Se", 1.79, -1.74, -0.49], ["Se", -0.91, -1.49, 2.18], ["As", 1.56, 0.89, 2.22], ["As", -0.12, 2.66, 2.52], ["As", 2.54, 2.71, -0.64], ["Se", -3.29, -1.95, -0.25], ["Ge", 0.6, -0.68, 3.86], ["Ge", 3.26, -0.71, -2.14], ["Ge", 0.9, -3.37, -2.03], ["Se", 1.79, 0.26, -3.69], ["As", -0.8, -2.37, -3.45], ["As", -3.29, 1.01, 2.53], ["As", 4.24, 0.93, -0.56]], "+1, not settled": [["As", -1.5, 1.56, 0.68], ["Ge", -1.63, -0.91, -1.51], ["Ge", 0.79, 1.42, -1.78], ["Se", 1.77, -1.77, -0.38], ["As", 1.54, 0.86, 2.42], ["Se", -0.91, -1.65, 2.34], ["As", 2.52, 2.65, -0.5], ["As", -0.16, 2.63, 2.65], ["Se", -3.32, -1.91, -0.14], ["Ge", 3.26, -0.75, -2.02], ["Ge", 0.88, -3.4, -1.92], ["Se", 1.81, 0.23, -3.59], ["Ge", 0.56, -0.77, 3.99], ["As", -0.88, -2.45, -3.32], ["As", 4.23, 0.87, -0.42], ["Se", -2.99, 0.25, -3.18]], "0, not settled": [["As", -1.34, 1.66, 0.8], ["Ge", -1.6, -0.84, -1.49], ["Ge", 0.88, 1.42, -1.72], ["Se", 1.91, -1.67, -0.3], ["Se", -0.62, -1.33, 2.4], ["As", 1.92, 1.21, 2.7], ["Se", -3.24, -1.85, -0.08], ["As", 2.61, 2.7, -0.44], ["Ge", 1.0, -3.29, -1.84], ["Ge", 3.41, -0.68, -1.94], ["Se", 1.99, 0.29, -3.54], ["As", 0.23, 3.0, 2.76], ["As", -0.79, -2.38, -3.25], ["Ge", 0.84, -0.46, 4.11], ["As", -3.1, 1.2, 2.73], ["Se", -2.93, 0.32, -3.17]], "-1, not settled": [["As", -1.39, 1.61, 0.83], ["Ge", -1.63, -0.86, -1.43], ["Ge", 0.83, 1.43, -1.68], ["Se", 1.84, -1.74, -0.24], ["Se", -0.72, -1.51, 2.5], ["As", 1.76, 1.11, 2.76], ["As", 2.56, 2.68, -0.38], ["Se", -3.28, -1.88, -0.02], ["Ge", 3.33, -0.72, -1.87], ["Ge", 0.93, -3.34, -1.79], ["Se", 1.92, 0.26, -3.47], ["As", 0.04, 2.88, 2.8], ["As", -0.84, -2.41, -3.2], ["Ge", 0.72, -0.6, 4.18], ["As", -2.91, 3.2, -0.13], ["Se", -3.01, 0.28, -3.09]], "-2, not settled": [["Ge", 1.28, 1.29, 1.44], ["Ge", -1.32, -1.11, 1.65], ["As", 0.83, 0.74, -2.11], ["As", 1.74, -1.81, -0.11], ["Se", -1.86, 1.81, -0.03], ["As", -0.55, -1.56, -2.81], ["Se", 2.76, 2.32, -0.2], ["As", -3.02, -2.05, -0.02], ["Ge", 0.9, -3.67, 1.32], ["Ge", 3.58, -1.22, 1.43], ["As", -2.51, -0.17, -3.22], ["Se", -0.56, 2.84, -2.91], ["Ge", -3.72, 1.17, 1.48], ["Ge", -1.24, 3.77, 1.31], ["Se", 2.84, 0.36, 3.05], ["Se", -2.67, 0.07, 3.27]], "-3, not settled": [["Ge", -1.58, -0.88, -1.44], ["As", -1.47, 1.62, 0.82], ["Ge", 0.82, 1.41, -1.7], ["Se", 1.85, -1.71, -0.29], ["Se", -0.61, -1.5, 2.2], ["As", 1.76, 1.13, 2.64], ["As", 2.56, 2.72, -0.44], ["Se", -3.24, -1.98, -0.1], ["Ge", 3.36, -0.7, -1.9], ["Ge", 0.97, -3.32, -1.86], ["As", 0.01, 2.88, 2.68], ["Se", 1.95, 0.28, -3.5], ["Ge", 0.75, -0.68, 3.95], ["As", -0.8, -2.38, -3.27], ["As", -3.26, 0.86, 2.65], ["Se", -3.01, 0.26, -3.08]]}}}, "notes": {"on all the methods": ["Charges from +3 to −4 were calculated, in a supercell of 48 atoms whose images lie 10.2 Å apart. There, at one mean-value k-point, away from Γ, VASP relaxed 194 defect structures with PBEsol, and then, with r²SCAN+rVV10, the best at each charge that the defect held. A relaxation stops, often at its first step in the second functional, once it is predicted to gain under 4 meV more in the first or 8 meV in the second (16 after its first step), and that gain is counted. One that runs out of steps may have up to 50 meV left. The size correction (after Kumagai and Oba) uses a static permittivity of 7.4 to 12.9 by axis. Of the structures in PBEsol, 96 began from random places, at charges of +3, +2, +1, 0, −1, −2, −3 and −4, and 18 of these came to no usable end. Where PBEsol left other forms near the best there, the lowest few were relaxed in r²SCAN+rVV10 too. Last, 14 in PBEsol began from the best structure of a nearby charge, which led to a lower state at a charge of 0 and −3. That stage, with its finds carried to nearby charges, lowered the first supercell's own state by 0.62 eV at +3, 0.29 eV at +2, 0.41 eV at +1, 0.31 eV at 0, 0.61 eV at −1, 0.46 eV at −2 and 0.49 eV at −3. Since the first supercell's size can decide between close structures, nine more of them, at charges of +2, +1, 0, −1, −2, −3 and −4, were relaxed in r²SCAN+rVV10 in a larger one too. No clearly lower state came of that.", "Only its likeliest places and some random ones were calculated, so a lower one may have been missed.", "A guest that takes a host atom's site, and leaves that atom between the others, can count as this defect too, but the search often misses such forms. The values aren't compared with those of the two as separate defects, which may cost less.", "At a charge of −2 it has in effect taken one As's site in the first supercell, so the atom without a site is the host's.", "Only the nearest neighbours are listed, so longer bonds may be left out.", "Every value leaves out spin–orbit coupling, which in r²SCAN+rVV10 narrows the host's gap by 0.02 eV (1%).", "The host was relaxed with its symmetry kept. On a coarser k-mesh that both codes took, VASP's gap with the supercell's PAW files differs from our DFT code's in HSE06 by −0.019 eV (−0.8%), and in DD-RSH-CAM by −0.036 eV (−1.5%).", "DD-RSH-CAM's share of exact exchange comes from the electronic permittivity in r²SCAN, and wasn't made self-consistent. Fitted to the screening in the random-phase approximation on r²SCAN's bands, its inverse range is 1.19 Å⁻¹.", "The search can still miss a lower structure. In 91 settled defects of a random sample, twelve further random starting structures at each charge that they held lowered the least energy at some Fermi level by over 0.1 eV in 11, in r²SCAN's first supercell. The median of those falls was 0.4 eV (17% of the gap), and the largest 1.9 eV. Counting unstable charges too, 27 of 424 states fell by over 0.1 eV. This record's values include no such further random structures.", "At a charge of +2, +1, 0, −2 and −3, the search's last stage replaced its earlier state, for a gain of under 0.5 eV. That earlier state could still be the lower in a larger supercell or a hybrid.", "To scale any error here, 0.1 eV is 4.4% of this crystal's gap in HSE06. The tests and other runs of ours that the methods' notes cite mostly used earlier builds of the programs."], "on r²SCAN+rVV10": ["Aligned by the mean electrostatic potential, HSE06's valence-band top lies 0.23 eV below r²SCAN+rVV10's, and its conduction-band bottom 0.24 eV above r²SCAN+rVV10's, whose gap is 1.80 eV with the supercell's settings. Unless it is said below, a deep level stays put while those edges move, so its depth changes by that edge's shift.", "With r²SCAN+rVV10, VASP also relaxed the states that are stable or nearly so in a larger supercell, of 96 atoms whose images lie 14.4 Å apart, and corrected them likewise. That changed their energies by +0.54 eV at +3, +0.48 eV at +2, +0.24 eV at +1, +0.24 eV at 0, +0.25 eV at −1, +0.57 eV at −2, +0.68 eV at −3 and +0.36 eV at −4. The results include those changes, while the structures and the relaxation that follows a capture are the first cell's. Any other charge takes the change of the nearest one that was repeated. Counting from the valence-band top, the first cell alone gave (+2/+1) at 0.82 eV; (+1/0) at 0.87 eV; (0/−1) at 1.54 eV; (−1/−2) at 1.72 eV; (−2/−3) at 2.06 eV. Not all of that is settled. A still larger cell might move (+2/+1), (−1/−2), (−2/−3) and the formation energy by up to as much again, either way.", "At a charge of +2, it has 1 As at 2.27 Å, 2 Ge at 2.43 to 2.46 Å and 1 Se at 2.54 Å, and one As atom has moved 1.5 Å off its site. At a charge of +1, with one unpaired electron and 51% of the atoms' spin on one Ru and one As, it has 1 As at 2.27 Å, 2 Ge at 2.40 Å and 1 Se at 2.53 Å, and one As atom has moved 1.5 Å off its site. At a charge of 0, it has 1 As at 2.28 Å, 2 Ge at 2.34 to 2.40 Å and 1 Se at 2.55 Å, and one As atom has moved 1.5 Å off its site. At a charge of −1, with one unpaired electron and 61% of the atoms' spin on one Ru and one As, it has 1 As at 2.29 Å, 2 Ge at 2.33 to 2.36 Å and 1 Se at 2.55 Å, and one As atom has moved 1.4 Å away from it. At a charge of −2, it has 2 Ge at 2.32 to 2.39 Å, 2 As at 2.39 to 2.51 Å and 1 Se at 2.60 Å, and one As atom has moved 2.4 Å away from it.", "At a charge of −4 it or the atoms near it can rearrange, but the best such structure that was found misses being stable by 0.14 eV where it comes nearest: it has 4 Ge at 2.41 to 2.46 Å, 2 As at 2.47 to 2.56 Å and 1 Se at 2.73 Å, and one As atom has moved 1.2 Å off its site.", "From its element at 0 K, whatever else that would form, it costs 1.15 eV less.", "At a charge of +1 the defect can capture an electron from the conduction-band bottom, which frees 1.40 eV. The atoms then move, by 11.6 amu^½ Å in mass-weighted distance, and give 0.30 eV to phonons, so the emission peaks at 1.10 eV. Of that relaxation, 0.02 eV is the correction for the cell's size, mostly for the ions' polarisation beyond it. The motion and its forces are only those within the cell. By the forces that set off that motion, the phonons' mean energy is 16 meV. That makes the band 0.16 eV wide at half its height in the cold, and 0.30 eV at 300 K. The two states' parabolas cross 1.0 eV up, which is the classical barrier to capture without light. Any error in HSE06's gap passes into these energies. Stiff modes rule the phonons' mean energy, and far softer ones the atoms' motion, so that Huang–Rhys factor can't be trusted. This isn't the light of a transition within Ru's own d or f shells, which wasn't calculated. In our tests of an earlier version of this method in GaN, emission peaks were 0.15 to 0.9 eV too low, or 4 to 26% of its gap.", "At a charge of +3, +2 and −4 at least one starting structure didn't settle, or moved atoms too far out for this cell, and is left out. Where Ru has a partly filled d or f shell, its levels are less sure, since r²SCAN misplaces such a shell. At a charge of −4 the search's last stage found a form 0.6 eV lower in PBEsol. It isn't counted, since it moved atoms too far out for this cell, may have distorted the crystal as a whole, or didn't settle in r²SCAN+rVV10, so such a state isn't ruled out, and the energy and levels at that charge may be off by as much. That near the conduction-band bottom, and at so high a charge, (−1/−2) may not lie in the gap at all, given the error of the correction for the cell's size. The search stops at a charge of +3, though the defect may have more electrons to lose. So a level may be missing, and the formation energy too high where the Fermi level is low. Runs beyond it were made, but some didn't settle or moved atoms too far out for this cell.", "A form at a charge of −4, which couldn't be counted, may leave −3 unstable, so the energy and levels at −3 aren't settled. At a charge of −4 a lower form was found that couldn't be counted, and it may be stable.", "These numbers aren't settled, and are only for information. The charges that came out stable are +2, +1, 0, −1, −2 and −3. With the Fermi level at the valence-band top, the formation energy came out at 8.75 eV at a charge of −3 and 11.16 eV at −4. Counted from the valence-band top, the runs put the level (−2/−3) at 2.18 eV.", "The level (−1/−2) lies inside r²SCAN's own conduction band, and would leave the gap if it moved with that edge to HSE06's. Its structure at a charge of −3 isn't described here, and may differ by bonds that are broken or made.", "The chemical potentials rest on energies at 0 K in r²SCAN+rVV10, by our DFT code, of the elements, the host and any competing phases, each relaxed within its symmetry and searched for lower magnetic states in small cells. Those phases were picked from lists of known and predicted crystals by earlier calculations and learned potentials' estimates, so one may have been missed. Unmeasured cells that seem to be only the host with a little of the guest weren't counted."], "on HSE06": ["Our DFT code then relaxed the perfect cell and nine of the defect's structures in HSE06, on the same lattice but without dispersion forces. The perfect cell's atoms moved by up to 0.03 Å, which gained 0.04 eV, and the defect's structures were given the same moves beforehand. The valence-band top and the gap of 2.29 eV are HSE06's by our DFT code for the crystal's own cell, whose atoms were relaxed likewise, but on a k-mesh and with its symmetry kept. That widened the gap by 0.02 eV.", "The study in r²SCAN has these doubts. A form at a charge of −4, which couldn't be counted, may leave −3 unstable, so the energy and levels at −3 aren't settled. At a charge of −4 a lower form was found that couldn't be counted, and it may be stable. The hybrid started only from its structures, so a level beside a charge of −3 isn't settled here either.", "This hybrid lacks a form that a semilocal search found. At a charge of −4 a lower form was found that couldn't be counted, so its energy and levels aren't settled.", "At each structure's end our DFT code searched for a lower electronic state, with the net spin free. The atoms were held in that search, so it can miss a state that is lower only once they have moved. For the states that count it found none more than 0.03 eV lower.", "With r²SCAN+rVV10, VASP also relaxed the states that are stable or nearly so in a larger supercell, of 96 atoms whose images lie 14.4 Å apart, and corrected them likewise. That changed their energies by +0.54 eV at +3, +0.48 eV at +2, +0.24 eV at +1, +0.24 eV at 0, +0.25 eV at −1, +0.57 eV at −2, +0.68 eV at −3 and +0.36 eV at −4. HSE06 wasn't run in that cell, and its energies at those charges are given the same changes. A still larger cell might move a level by up to as much again, either way. Any other charge takes the change of the nearest one that was repeated.", "As the Fermi level rises through the gap, the defect's charge goes from +2 to +1, then 0, then −1, then −2. (+2/+1) lies 0.68 eV above the valence-band top and 1.61 eV below the conduction-band bottom. (+1/0) lies 0.89 eV above the valence-band top and 1.40 eV below the conduction-band bottom. (0/−1) lies 1.65 eV above the valence-band top and 0.64 eV below the conduction-band bottom. (−1/−2) lies 1.99 eV above the valence-band top and 0.30 eV below the conduction-band bottom.", "Counting from the valence-band top, the study from r²SCAN+rVV10's energies, in HSE06's gap of 2.27 eV on r²SCAN's structure, has (+2/+1) at 0.59 eV; (+1/0) at 0.87 eV; (0/−1) at 1.54 eV; (−1/−2) at 2.04 eV; (−2/−3) at 2.18 eV. Not all of that study's levels are settled.", "At a charge of +2, it has 1 As at 2.25 Å, 2 Ge at 2.42 to 2.45 Å and 1 Se at 2.53 Å, and one As atom has moved 1.5 Å off its site. At a charge of +1, with one unpaired electron and 46% of the atoms' spin on one Ru and one As, it has 1 As at 2.26 Å, 2 Ge at 2.40 Å and 1 Se at 2.52 Å, and one As atom has moved 1.5 Å off its site. At a charge of 0, it has 1 As at 2.27 Å, 2 Ge at 2.34 to 2.40 Å and 1 Se at 2.54 Å, and one As atom has moved 1.5 Å off its site. At a charge of −1, with one unpaired electron and 57% of the atoms' spin on one Ru and one As, it has 1 As at 2.26 Å, 2 Ge at 2.34 Å and 1 Se at 2.53 Å, and one As atom has moved 1.4 Å away from it. At a charge of −2, it has 2 Ge at 2.32 to 2.39 Å, 2 As at 2.38 to 2.50 Å and 1 Se at 2.57 Å, and one As atom has moved 2.4 Å away from it.", "At a charge of −4 it can rearrange, but the best such structure that was found misses being stable by 0.12 eV where it comes nearest: it has 4 Ge at 2.39 to 2.47 Å, 2 As at 2.47 to 2.56 Å and 1 Se at 2.69 Å, and one As atom has moved 1.2 Å off its site.", "The defect's own relaxation in HSE06 gained 0.06 eV at +3, 0.04 eV at +2, 0.04 eV at +1, 0.03 eV at 0, 0.02 eV at −1, 0.03 eV at −2, 0.03 eV at −3 and 0.04 eV at −4.", "At a charge of +1 the defect can capture an electron from the conduction-band bottom, which frees 1.40 eV. The atoms then move, by 12.6 amu^½ Å in mass-weighted distance, and give 0.35 eV to phonons, so the emission peaks at 1.05 eV. Of that relaxation, 0.02 eV is the correction for the cell's size, mostly for the ions' polarisation beyond it. The motion and its forces are only those within the cell. By the forces that set off that motion, the phonons' mean energy is 15 meV. That makes the band 0.17 eV wide at half its height in the cold, and 0.32 eV at 300 K. The two states' parabolas cross 0.79 eV up, which is the classical barrier to capture without light. Any error in HSE06's gap passes into these energies. Stiff modes rule the phonons' mean energy, and far softer ones the atoms' motion, so that Huang–Rhys factor can't be trusted. This isn't the light of a transition within Ru's own d or f shells, which wasn't calculated. This hybrid's light, as it's calculated here, wasn't checked against measurement.", "At a charge of +3, +2 and −4 at least one starting structure didn't settle, or moved atoms too far out for this cell, and is left out. Where Ru has a partly filled d or f shell, its levels are less sure, since its starting structures and spins come from semilocal functionals, and a hybrid too can misplace such a shell. At a charge of −4 the search's last stage found a form 0.6 eV lower in PBEsol. It isn't counted, since it moved atoms too far out for this cell, may have distorted the crystal as a whole, or didn't settle in r²SCAN+rVV10, so such a state isn't ruled out, and the energy and levels at that charge may be off by as much. That near the conduction-band bottom, and at so high a charge, (−1/−2) may not lie in the gap at all, given the error of the correction for the cell's size. The search stops at a charge of +3, though the defect may have more electrons to lose. So a level may be missing where the Fermi level is low. Runs beyond it were made, but some didn't settle or moved atoms too far out for this cell.", "The charge +1 is stable by only 0.10 eV, which is within this method's error, so it may not be stable at all."], "on DD-RSH-CAM": ["Our DFT code then relaxed the perfect cell and nine of the defect's structures in DD-RSH-CAM, on the same lattice but without dispersion forces. The perfect cell's atoms moved by up to 0.02 Å, which gained 0.03 eV, and the defect's structures were given the same moves beforehand. The valence-band top and the gap of 2.46 eV are DD-RSH-CAM's by our DFT code for the crystal's own cell, whose atoms were relaxed likewise, but on a k-mesh and with its symmetry kept. That widened the gap by 0.01 eV. DD-RSH-CAM's share of exact exchange falls from 100% at short range to 12% at long range, which is the inverse of the crystal's electronic permittivity, and is half way between at 0.4 Å.", "The study in r²SCAN has these doubts. A form at a charge of −4, which couldn't be counted, may leave −3 unstable, so the energy and levels at −3 aren't settled. At a charge of −4 a lower form was found that couldn't be counted, and it may be stable. The hybrid started only from its structures, so a level beside a charge of −3 isn't settled here either.", "This hybrid lacks a form that a semilocal search found. At a charge of −4 a lower form was found that couldn't be counted, so its energy and levels aren't settled.", "At each structure's end our DFT code searched for a lower electronic state, with the net spin free. The atoms were held in that search, so it can miss a state that is lower only once they have moved. For the states that count it found none more than 0.03 eV lower.", "With r²SCAN+rVV10, VASP also relaxed the states that are stable or nearly so in a larger supercell, of 96 atoms whose images lie 14.4 Å apart, and corrected them likewise. That changed their energies by +0.54 eV at +3, +0.48 eV at +2, +0.24 eV at +1, +0.24 eV at 0, +0.25 eV at −1, +0.57 eV at −2, +0.68 eV at −3 and +0.36 eV at −4. DD-RSH-CAM wasn't run in that cell, and its energies at those charges are given the same changes. A still larger cell might move a level by up to as much again, either way. Any other charge takes the change of the nearest one that was repeated.", "As the Fermi level rises through the gap, the defect's charge seems to go from +2 to +1, then 0, then −1, then −2, then −3. (+2/+1) lies 0.69 eV above the valence-band top and 1.77 eV below the conduction-band bottom. (+1/0) lies 1.00 eV above the valence-band top and 1.46 eV below the conduction-band bottom. (0/−1) lies 1.71 eV above the valence-band top and 0.75 eV below the conduction-band bottom. (−1/−2) lies 2.12 eV above the valence-band top and 0.34 eV below the conduction-band bottom. (−2/−3) isn't settled, and came out 2.39 eV above the valence-band top and 0.07 eV below the conduction-band bottom.", "Counting from the valence-band top, the study from r²SCAN+rVV10's energies, in HSE06's gap of 2.3 eV, has (+2/+1) at 0.59 eV; (+1/0) at 0.87 eV; (0/−1) at 1.54 eV; (−1/−2) at 2.04 eV; (−2/−3) at 2.18 eV. That puts (+2/+1) 1.68 eV, (+1/0) 1.40 eV, (0/−1) 0.73 eV, (−1/−2) 0.23 eV and (−2/−3) 0.09 eV below HSE06's conduction-band bottom. Not all of that study's levels are settled.", "At a charge of +2, it has 1 As at 2.26 Å, 2 Ge at 2.42 to 2.44 Å and 1 Se at 2.52 Å, and one As atom has moved 1.5 Å off its site. At a charge of +1, with one unpaired electron and 59% of the atoms' spin on one Ru and one As, it has 1 As at 2.28 Å, 2 Ge at 2.40 Å and 1 Se at 2.52 Å, and one As atom has moved 1.5 Å off its site. At a charge of 0, it has 1 As at 2.27 Å, 2 Ge at 2.33 to 2.40 Å and 1 Se at 2.53 Å, and one As atom has moved 1.5 Å off its site. At a charge of −1, with one unpaired electron and 59% of the atoms' spin on one Ru and one As, it has 1 As at 2.26 Å, 2 Ge at 2.34 Å and 1 Se at 2.53 Å, and one As atom has moved 1.4 Å away from it. At a charge of −2, it has 2 Ge at 2.31 to 2.39 Å, 2 As at 2.39 to 2.50 Å and 1 Se at 2.57 Å, and one As atom has moved 2.4 Å away from it.", "At a charge of −4 it can rearrange, but the best such structure that was found misses being stable by 0.08 eV where it comes nearest: it has 4 Ge at 2.39 to 2.47 Å, 2 As at 2.46 to 2.56 Å and 1 Se at 2.68 Å, and one As atom has moved 1.2 Å off its site.", "The defect's own relaxation in DD-RSH-CAM gained 0.06 eV at +3, 0.05 eV at +2, 0.07 eV at +1, 0.03 eV at 0, 0.02 eV at −1, 0.03 eV at −2, 0.03 eV at −3 and 0.04 eV at −4.", "At a charge of +1 the defect can capture an electron from the conduction-band bottom, which frees 1.46 eV. The atoms then move, by 15.3 amu^½ Å in mass-weighted distance, and give 0.40 eV to phonons, so the emission peaks at 1.06 eV. Of that relaxation, 0.03 eV is the correction for the cell's size, mostly for the ions' polarisation beyond it. The motion and its forces are only those within the cell. Any error in DD-RSH-CAM's gap passes into these energies. So this capture's relaxation probably includes a step from one well to another, which one pair of parabolas doesn't describe, and no phonon energy, Huang–Rhys factor, barrier or width is given. This isn't the light of a transition within Ru's own d or f shells, which wasn't calculated. This hybrid's light, as it's calculated here, wasn't checked against measurement.", "At a charge of +3, +2 and −4 at least one starting structure didn't settle, or moved atoms too far out for this cell, and is left out. Where Ru has a partly filled d or f shell, its levels are less sure, since its starting structures and spins come from semilocal functionals, and a hybrid too can misplace such a shell. At a charge of −4 the search's last stage found a form 0.6 eV lower in PBEsol. It isn't counted, since it moved atoms too far out for this cell, may have distorted the crystal as a whole, or didn't settle in r²SCAN+rVV10, so such a state isn't ruled out, and the energy and levels at that charge may be off by as much. That near the conduction-band bottom, and at so high a charge, (−2/−3) may not lie in the gap at all, given the error of the correction for the cell's size. The search stops at a charge of +3, though the defect may have more electrons to lose. So a level may be missing where the Fermi level is low. Runs beyond it were made, but some didn't settle or moved atoms too far out for this cell."]}, "run_times": ["HSE06 single point, with a search for lower states, in our DFT code, 2 runs (48 to 49 atoms): 130 to 302 s each on 8 vCPUs (Intel Xeon).", "HSE06 relaxation, with a search for lower states, in our DFT code, 10 runs (48 to 49 atoms): 194 to 2,809 s each on 8 vCPUs (AMD EPYC, Intel Xeon).", "HSE06 band edges of the host in our DFT code, 2 runs (24 atoms): 48 to 101 s each on 16 vCPUs (AMD EPYC, Intel Xeon).", "HSE06 relaxation of the host's own cell in our DFT code (24 atoms): 262 s on 8 vCPUs (Intel Xeon).", "DD-RSH-CAM single point, with a search for lower states, in our DFT code, 2 runs (48 to 49 atoms): 185 to 253 s each on 8 vCPUs (AMD EPYC, Intel Xeon).", "DD-RSH-CAM relaxation, with a search for lower states, in our DFT code, 11 runs (48 to 49 atoms): 277 to 5,513 s each on 8 vCPUs (AMD EPYC, Intel Xeon).", "DD-RSH-CAM band edges of the host in our DFT code, 2 runs (24 atoms): 71 to 230 s each on 16 vCPUs (AMD EPYC, Intel Xeon).", "DD-RSH-CAM relaxation of the host's own cell in our DFT code (24 atoms): 362 s on 8 vCPUs (Intel Xeon).", "HSE06 single point of a reference in our DFT code (2 atoms): 35 s on 8 vCPUs (AMD EPYC).", "r²SCAN+rVV10 single point, with a search for lower states, in our DFT code, 7 runs (48 to 49 atoms): 36 to 231 s each on 8 vCPUs (AMD EPYC, Intel Xeon).", "r²SCAN+rVV10 single point of a reference in our DFT code (2 atoms): 4 s on 8 vCPUs (AMD EPYC).", "G₀W₀ of the host in our DFT code (24 atoms): 38 s on 16 vCPUs (AMD EPYC).", "G₀W₀ of a doped supercell in our DFT code, 2 runs (49 atoms): 58 to 75 s each on 16 vCPUs (AMD EPYC, Intel Xeon)."]}